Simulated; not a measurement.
{"formula": "KUO3", "space_group": "Pm-3m", "property": "band gap", "method": {"name": "HSE06, without phonons or spin–orbit coupling", "program": "dft", "known_error": "We have no test on such magnets, and in our tests on four magnetic dioxides of actinides HSE06 missed the measured gap by 0.3 eV on average."}, "notes": ["Whether the gap is direct is judged in the zone of the magnetic cell, which is twice as large as the crystal's primitive cell and folds its bands.", "Spin–orbit coupling, which is left out, splits a partly filled f shell, and may change this gap markedly.", "The remaining notes are on the crystal's structure and ground state.", "The ground state's moments on uranium are the spins alone, without the orbital moments that spin–orbit coupling brings. The real moments on uranium, and their order, may be quite different, or they may vanish.", "r²SCAN+U can choose the wrong magnetic order, or give one to a crystal that really has none."], "values": {"band_gap_eV": 3.76, "gap_type": "indirect, but nearly direct", "least_direct_gap_eV": 3.77, "band_gap_with_spin_orbit_eV": null, "sizes_of_the_largest_moments_within_atomic_spheres_μB": {"U": 0.9}}, "measured": ["Measured: ordered moment 0.2 μB (for U, low-temperature neutron powder diffraction)."], "structure": {"cell": {"a": 4.308}, "sites": [["K", "1a", 0, 0, 0], ["U", "1b", 0.5, 0.5, 0.5], ["O", "3c", 0, 0.5, 0.5]], "relaxed_in": "r²SCAN+U (U = 1 eV on uranium)", "starting_structure": "a calculated one from the Materials Project"}, "ground_state": {"method": "r²SCAN+U", "program": "dft", "energy_above_hull_meV_per_atom": 0, "band_gap_eV": 2.45, "band_gap_with_spin_orbit_eV": 2.01, "magnetic_order": "antiferromagnetic"}, "notes_on_the_results": {"notes": ["HSE06 with spin–orbit coupling isn't set up here for magnets. The change that the coupling makes in r²SCAN+U would leave a gap of 3.33 eV, but what it does to this partly filled shell there needn't hold in HSE06."]}, "run_times": {"this_property": ["HSE06 single point with band energies, 2 runs (10 atoms, 4×4×4 k-mesh, bands at 1 k-point, spin-polarised): 40 to 41 s each on 16 vCPUs (AMD EPYC).", "PBEsol+U single point, 2 runs (10 atoms, 16 k-points, spin-polarised): 5 s each on 4 vCPUs (AMD EPYC).", "PBEsol+U search for the lowest filling of the orbitals (10 atoms, 16 k-points, spin-polarised, light settings): 4 s on 4 vCPUs (AMD EPYC).", "Together these used 23 vCPU-minutes."]}}